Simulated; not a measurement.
{"formula": "Y3PtAl3", "space_group": "C2/m", "property": "plasma frequency and Fermi velocity", "method": {"name": "r²SCAN", "program": "The DFT code and BoltzTraP2 26.3.1", "known_error": "In our tests on 28 metals, its plasma frequencies missed the measured ones by 13% in the median and were mostly too high, most of all in the magnets Fe and FeSn, at 1.7 and 2.6 times the measured."}, "notes": ["BoltzTraP2 interpolated the bands from 1504 irreducible k-points. The sums over the Fermi surface are at 300 K, without spin–orbit coupling. The plasma frequency is Drude's, unscreened. All electrons are taken to have one mean free path λ, which isn't calculated. Correlations that make electrons heavier are left out."], "values": {"plasma_frequency_eV": 2.59, "rms_fermi_velocity_1e5_m_per_s": 3.31, "resistivity_times_mean_free_path_1e-16_ohm_m2": 26.3, "lowest_plasma_frequency_eV": 1.68, "highest_plasma_frequency_eV": 3.46, "resistivity_times_mean_free_path_along_best_axis_1e-16_ohm_m2": 15.3, "resistivity_times_mean_free_path_along_worst_axis_1e-16_ohm_m2": 56.2}, "structure": {"cell": {"a": 10.872, "b": 4.371, "c": 14.455, "beta": 109.38}, "sites": [["Y", "4i", 0.0217, 0, 0.382], ["Y", "4i", 0.1055, 0, 0.9222], ["Y", "4i", 0.2393, 0, 0.2351], ["Pt", "4i", 0.2543, 0, 0.6127], ["Al", "4i", 0.3428, 0, 0.4645], ["Al", "4i", 0.3943, 0, 0.9235], ["Al", "4i", 0.4651, 0, 0.7648]], "relaxed_in": "r²SCAN", "starting_structure": "a calculated one from the Alexandria database"}, "ground_state": {"method": "r²SCAN", "program": "dft", "energy_above_hull_meV_per_atom": 35, "magnetic_order": "none"}, "notes_on_the_results": {"notes": ["The plasma frequency is 3.46 eV along b, 2.30 at 7° from a and 1.68 at 7° from the normal to the ab plane, with a root mean square of 2.59. On their own k-mesh, these sums have 0.54 states per eV and atom at the Fermi level.", "The resistivity times λ is 15.3 × 10⁻¹⁶ Ω m² along b, 32.4 at 5° from a and 56.2 at 5° from the normal to the ab plane, with a harmonic mean of 26.3."]}, "run_times": {"this_property": ["r²SCAN single point with band energies, 8 runs (14 atoms, 144 k-points): from 12 s (bands at 82 k-points) to 36 s (bands at 752 k-points) on 16 vCPUs (AMD EPYC), summing to 3.7 min.", "BoltzTraP2, band interpolation and Boltzmann transport, 4 runs (14 atoms, 11 bands): from 4 s (82 irreducible k-points) to 11 s (1,504 irreducible k-points) on 4 vCPUs (AMD EPYC), summing to 24 s.", "Together these used 60 vCPU-minutes."]}}